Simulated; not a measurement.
{"formula": "CaPtSb", "space_group": "Pnma", "property": "surface energy and work function", "of": {"face": "(1 0 0)", "termination": "Ca, with PtSb at 1.36 Å beneath it as cut"}, "method": {"name": "r²SCAN on a slab", "program": "dft", "known_error": "In our r²SCAN tests, work functions were 0.2 eV too low on average and up to 0.7 (37 faces of 16 crystals), and five elements' mean surface energies within 21% of measurement; compounds' are untested."}, "notes": ["The surface stress is rough: in our test on one face of a metal, it went from 0.8 to 1.9 N/m with the mesh and the thickness.", "The cut parts a slightly buckled plane of atoms, and a face that ends in the whole plane can have very different values.", "The cut breaks 16.5 Ca–Pt (3.37 to 3.40 Å), 16.5 Ca–Sb (3.18 to 3.28 Å), 11.0 Ca–Ca (3.77 to 3.89 Å) and 5.5 Pt–Sb (2.83 Å) bonds per nm², for the two new faces together.", "The slab is bare and stoichiometric. A learned potential (PET-OMat) chose its cut and starting positions, from which r²SCAN relaxed it. A reconstruction may have been missed, and no other thickness was tried.", "The values leave out spin–orbit coupling."], "caution": "The crystal's structure or ground state is in some doubt; see the notes after the results.", "structure": {"cell": {"a": 7.367, "b": 4.6, "c": 7.903}, "sites": [["Ca", "4c", 0.0075, 0.25, 0.1982], ["Pt", "4c", 0.3037, 0.25, 0.9153], ["Sb", "4c", 0.1872, 0.25, 0.5908]], "relaxed_in": "r²SCAN", "starting_structure": "a calculated one from the Materials Project", "slab": {"atoms": 24, "thickness_A": 14.7, "surface_cell": {"a": 4.6, "b": 7.9, "gamma": 90.0}}}, "values": {"surface_energy_J_per_m2": 0.87, "work_function_eV": 2.43, "tensile_surface_stress_averaged_over_directions_N_per_m": 1.1, "outer_atoms_move_out_from_slab_middle_A": {"Ca": -0.31}}, "ground_state": {"method": "r²SCAN", "program": "dft", "energy_above_hull_meV_per_atom": 0, "magnetic_order": "none"}, "notes_on_the_results": {"notes": ["The remaining notes are on the crystal's structure and ground state.", "Learned potentials relaxed some other structures of this formula and put them higher, and DFT didn't calculate them, so one may still be lower."]}, "run_times": {"this_property": ["The learned potential PET-OMat, first guess at the structure, which DFT may not use (12 atoms): 13 s on 4 vCPUs (AMD EPYC).", "The learned potential PET-OMat, screening and relaxations of candidate slabs, 3 runs (at most 112 atoms): from 37 s (1 face) to 2.9 min (14 faces) on 16 vCPUs, summing to 4.3 min.", "r²SCAN relaxation in a fixed cell, 4 runs (24 atoms, cell with vacuum): from 34 s (40 k-points, 4 steps) to 50 s (40 k-points, 5 steps) on 16 vCPUs (AMD EPYC), summing to 2.7 min.", "r²SCAN single point, 7 runs: from 21 s (12 atoms, 756 k-points) to 52 s (24 atoms, 96 k-points, cell with vacuum) on 16 vCPUs (AMD EPYC), summing to 3.8 min.", "Together these used 2.9 vCPU-hours.", "These runs were for 4 cuts of its faces together."]}}